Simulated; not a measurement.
{"material": "Ta(110) on LaAlO₃(11−20) (rhombohedral perovskite structure)", "family": "metal films on oxides and halides", "design": {"metal": "Ta(110)", "substrate": "LaAlO3(11-20)"}, "interface": "Ta(110) on LaAlO₃(11−20) (rhombohedral perovskite structure)", "metal_structure": "bcc", "model": "A clean film on a clean face, at 0 K. It is strained to a common cell with at least six of its atoms to a layer, and never to a smaller one or a multiple of that, even where the two lattices match, so it usually meets the face at many different sites. The work of adhesion is the work to part them, or twice the metal's surface energy if that is less. The contact angle follows from it by the Young–Dupré equation.", "method": "r²SCAN+rVV10 with PAW at 450 eV, in the DFT code. The learned potential PET-MAD searched for the face's reconstruction and the film's placing, and DFT relaxed the lowest that it found, with the ceramic's lower half held and the film's outer layers rigid. There is no dipole correction. Each material's crystal and surface energy, and an insulator's band edges, were calculated once beforehand, and aren't among this design's timed runs.", "check_against_measurements": {"summary": "The work of adhesion was compared with published wetting, mostly read at second hand (Harding 1970, Ogino 1973, Li 1992, Gladkikh 2015, and others). Nearly all is of liquid drops, whose works were divided by 0.78, the median ratio of the liquids' measured tensions to the calculated surface energies. On 46 pairs, changes were 0.73 J/m² off, against 0.84 for predicting none, but changes of substrate alone were no better than predicting none, and Fe, Co and Ni on silica came out about 1 J/m² too low. So the least change is supported only for a change of metal. A single contact angle, fitted to all pairs, does better, at 0.60. Pairs that reacted in the laboratory were left out, though some are allowed here, such as Ti on MgO. The angle was not scored, and the height and the barrier are unchecked. Three pairs that were found later, on Y₂O₃ and BaTiO₃, were missed by 0.4 to 0.6 J/m², and leave those figures nearly as they are. Only 16 of the listed crystals were compared, so the rest are unchecked, as are films of Sb, Bi and compounds.", "properties": {"work of adhesion": {"bar": "missed, with an error in a change of 0.73 J/m² where at most 0.45 was allowed, and 73% of signs right where 80% were needed", "least_change_taken_as_resolved": "0.8 J/m²"}}, "failed": {"a work of adhesion's change between two substrates": "an error in a change of 0.68 J/m², against a bar of 0.45 and 0.60 for predicting no change"}}, "work_of_adhesion_J_per_m2": 2.05, "work_to_part_J_per_m2": 2.05, "work_to_part_before_sides_relax_J_per_m2": 3.1, "work_to_part_by_PET_MAD_J_per_m2": 1.53, "contact_angle_degrees": 106, "metal_surface_energy_J_per_m2": 2.86, "ceramic_surface_energy_mean_of_both_faces_J_per_m2": 1.86, "first_layer_above_highest_ceramic_atom_angstrom": 1.58, "first_layer_to_nearest_ceramic_atom": {"Ta–O": {"least_angstrom": 2.13, "mean_angstrom": 2.3}, "Ta–La": {"least_angstrom": 3.09, "mean_angstrom": 3.49}, "Ta–Al": {"least_angstrom": 2.99, "mean_angstrom": 3.46}}, "in_the_top_angstrom_of_a_cell_of_the_bare_face": "3 O and 2 La", "area_angstrom2": 80.8, "film_principal_strains": [-0.0204, -0.0231], "angle_as_laid_between_film_shortest_in_plane_bond_and_face_shortest_repeat_degrees": 29.5, "k_mesh": [5, 2, 1], "electron_barrier_with_HSE06_edges_eV": 1.15, "ceramic_HSE06_gap_on_its_mesh_eV": 5.29, "barrier_range_over_the_middle_atoms_eV": 0.33, "barrier_definition": "The bulk's HSE06 conduction edge, lined up on the electrostatic potential at the slab's middle atoms, less the slab's r²SCAN+rVV10 Fermi level. The range is the span of those atoms' line-ups. That span is between single sites of a thin, relaxed slab, and isn't the mean's error. In 173 test designs the innermost atoms alone moved the mean by at most about 0.25 eV.", "bulk_HSE06_and_r2SCAN_edges_seconds_on_16_CPUs": 36, "crystals": ["LaAlO₃ is indexed in R-3c, with a = 5.353 Å, c = 13.077 Å, as DFT relaxed it. It started from the Crystallography Open Database's entry 1521190, which PET-MAD relaxed first."], "structure_relaxed_by_PET_MAD": {"cell_angstrom": [[-0.014, 5.344, 0.0], [-15.127, 0.0, 0.0], [0.0, 0.0, 30.031]], "elements": ["O", "O", "O", "O", "O", "O", "La", "La", "La", "La", "Al", "Al", "Al", "Al", "O", "O", "O", "O", "O", "O", "O", "O", "O", "O", "O", "O", "La", "La", "La", "La", "Al", "Al", "Al", "Al", "O", "O", "O", "O", "O", "O", "O", "O", "O", "O", "O", "O", "La", "La", "La", "La", "Al", "Al", "Al", "Al", "O", "O", "O", "O", "O", "O", "O", "O", "O", "O", "O", "O", "La", "La", "La", "La", "Al", "Al", "Al", "Al", "O", "O", "O", "O", "O", "O", "Ta", "Ta", "Ta", "Ta", "Ta", "Ta", "Ta", "Ta", "Ta", "Ta", "Ta", "Ta", "Ta", "Ta", "Ta", "Ta", "Ta", "Ta", "Ta", "Ta", "Ta", "Ta", "Ta", "Ta", "Ta", "Ta", "Ta", "Ta", "Ta", "Ta", "Ta", "Ta", "Ta", "Ta", "Ta", "Ta", "Ta", "Ta", "Ta", "Ta", "Ta", "Ta", "Ta", "Ta"], "positions_angstrom": [[-3.806, 1.671, 5.5], [-11.37, 1.671, 5.5], [-7.553, 3.668, 5.5], [-15.117, 3.668, 5.5], [-1.905, 5.341, 6.412], [-9.469, 5.341, 6.412], [-1.898, 2.67, 6.418], [-9.462, 2.67, 6.418], [-5.68, 2.669, 6.457], [-13.243, 2.669, 6.457], [-0.032, 5.124, 6.594], [-7.596, 5.124, 6.594], [-3.764, 0.216, 6.594], [-11.328, 0.216, 6.594], [-5.687, 5.342, 6.539], [-13.251, 5.342, 6.539], [-3.74, 3.911, 7.615], [-11.304, 3.911, 7.615], [-0.057, 1.429, 7.616], [-7.62, 1.429, 7.616], [-0.078, 4.144, 8.091], [-7.641, 4.144, 8.091], [-3.719, 1.197, 8.091], [-11.282, 1.197, 8.091], [-5.68, 2.671, 9.063], [-13.244, 2.671, 9.063], [-5.687, 5.342, 9.209], [-13.25, 5.342, 9.209], [-1.904, 5.342, 9.22], [-9.468, 5.342, 9.22], [-3.802, 2.677, 9.187], [-11.365, 2.677, 9.187], [-15.122, 2.665, 9.187], [-7.558, 2.665, 9.187], [-1.898, 2.671, 9.292], [-9.462, 2.671, 9.292], [-7.461, 1.261, 10.464], [-15.025, 1.261, 10.464], [-3.898, 4.082, 10.464], [-11.462, 4.082, 10.464], [-7.468, 3.933, 10.614], [-15.032, 3.933, 10.614], [-3.891, 1.41, 10.614], [-11.455, 1.41, 10.614], [-1.905, 5.339, 11.811], [-9.468, 5.342, 11.829], [-1.899, 2.673, 11.868], [-9.463, 2.672, 11.857], [-5.666, 2.699, 11.801], [-13.263, 2.647, 11.803], [-15.124, 5.333, 11.858], [-7.57, 5.357, 11.878], [-3.799, 0.008, 11.856], [-11.352, -0.015, 11.878], [-5.683, 5.326, 11.942], [-13.253, 5.354, 11.943], [-3.74, 3.97, 13.156], [-11.414, 3.842, 13.093], [-0.057, 1.365, 13.159], [-7.506, 1.496, 13.092], [-3.798, 1.308, 13.339], [-11.317, 1.171, 13.402], [0.004, 4.026, 13.335], [-7.604, 4.163, 13.399], [-5.639, 2.865, 14.696], [-13.28, 2.462, 14.694], [-5.666, 5.435, 14.43], [-13.269, 5.248, 14.429], [-1.903, 5.342, 14.491], [-9.467, 5.345, 14.766], [-3.747, 2.72, 14.595], [-11.37, 2.641, 14.516], [-0.046, 2.617, 14.599], [-7.552, 2.696, 14.516], [-1.897, 2.668, 14.503], [-9.46, 2.664, 14.544], [-7.491, 1.322, 15.738], [-15.088, 0.92, 15.846], [-3.835, 4.403, 15.841], [-11.428, 4.007, 15.744], [-5.305, 3.265, 17.085], [-3.971, 0.826, 17.346], [-2.57, 3.82, 17.505], [-8.101, 2.798, 17.395], [-6.805, 0.296, 17.421], [-10.828, 2.516, 17.4], [-9.458, -0.019, 17.828], [-13.625, 2.049, 17.094], [-12.131, 5.017, 17.427], [-16.359, 1.497, 17.511], [-14.959, 4.489, 17.342], [-4.644, 4.788, 19.719], [-3.272, 2.37, 19.764], [-1.893, -0.016, 19.793], [-7.396, 4.304, 19.822], [-5.98, 1.883, 19.71], [-10.208, 3.853, 19.851], [-8.718, 1.464, 19.847], [-12.946, 3.432, 19.709], [-11.53, 1.013, 19.824], [-15.653, 2.944, 19.763], [-14.28, 0.527, 19.723], [-5.339, 3.385, 22.201], [-3.958, 0.956, 22.201], [-2.59, 3.871, 22.201], [-8.088, 2.899, 22.201], [-6.707, 0.47, 22.201], [-10.838, 2.414, 22.201], [-9.456, -0.015, 22.201], [-13.587, 1.928, 22.201], [-12.219, 4.842, 22.201], [-16.336, 1.442, 22.201], [-14.968, 4.357, 22.201], [-4.655, 4.842, 24.531], [-3.274, 2.414, 24.531], [-1.892, -0.015, 24.531], [-7.404, 4.357, 24.531], [-6.023, 1.928, 24.531], [-10.154, 3.871, 24.531], [-8.772, 1.442, 24.531], [-12.903, 3.385, 24.531], [-11.522, 0.956, 24.531], [-15.652, 2.899, 24.531], [-14.271, 0.47, 24.531]]}, "structure_relaxed_by_DFT": {"cell_angstrom": [[-0.014, 5.344, 0.0], [-15.127, 0.0, 0.0], [0.0, 0.0, 30.031]], "elements": ["O", "O", "O", "O", "O", "O", "La", "La", "La", "La", "Al", "Al", "Al", "Al", "O", "O", "O", "O", "O", "O", "O", "O", "O", "O", "O", "O", "La", "La", "La", "La", "Al", "Al", "Al", "Al", "O", "O", "O", "O", "O", "O", "O", "O", "O", "O", "O", "O", "La", "La", "La", "La", "Al", "Al", "Al", "Al", "O", "O", "O", "O", "O", "O", "O", "O", "O", "O", "O", "O", "La", "La", "La", "La", "Al", "Al", "Al", "Al", "O", "O", "O", "O", "O", "O", "Ta", "Ta", "Ta", "Ta", "Ta", "Ta", "Ta", "Ta", "Ta", "Ta", "Ta", "Ta", "Ta", "Ta", "Ta", "Ta", "Ta", "Ta", "Ta", "Ta", "Ta", "Ta", "Ta", "Ta", "Ta", "Ta", "Ta", "Ta", "Ta", "Ta", "Ta", "Ta", "Ta", "Ta", "Ta", "Ta", "Ta", "Ta", "Ta", "Ta", "Ta", "Ta", "Ta", "Ta"], "positions_angstrom": [[-3.806, 1.671, 5.5], [-11.37, 1.671, 5.5], [-7.553, 3.668, 5.5], [-15.117, 3.668, 5.5], [-1.905, 5.341, 6.412], [-9.469, 5.341, 6.412], [-1.898, 2.67, 6.418], [-9.462, 2.67, 6.418], [-5.68, 2.669, 6.457], [-13.243, 2.669, 6.457], [-0.032, 5.124, 6.594], [-7.596, 5.124, 6.594], [-3.764, 0.216, 6.594], [-11.328, 0.216, 6.594], [-5.687, 5.342, 6.539], [-13.251, 5.342, 6.539], [-3.74, 3.911, 7.615], [-11.304, 3.911, 7.615], [-0.057, 1.429, 7.616], [-7.62, 1.429, 7.616], [-0.078, 4.144, 8.091], [-7.641, 4.144, 8.091], [-3.719, 1.197, 8.091], [-11.282, 1.197, 8.091], [-5.68, 2.671, 9.063], [-13.244, 2.671, 9.063], [-5.687, 5.342, 9.209], [-13.25, 5.342, 9.209], [-1.904, 5.342, 9.22], [-9.468, 5.342, 9.22], [-3.802, 2.677, 9.187], [-11.365, 2.677, 9.187], [-15.122, 2.665, 9.187], [-7.558, 2.665, 9.187], [-1.898, 2.671, 9.292], [-9.462, 2.671, 9.292], [-7.461, 1.261, 10.464], [-15.025, 1.261, 10.464], [-3.898, 4.082, 10.464], [-11.462, 4.082, 10.464], [-7.468, 3.933, 10.614], [-15.032, 3.933, 10.614], [-3.891, 1.41, 10.614], [-11.455, 1.41, 10.614], [-1.904, 5.344, 11.759], [-9.469, 5.343, 11.78], [-1.898, 2.671, 11.903], [-9.462, 2.672, 11.863], [-5.652, 2.689, 11.858], [-13.271, 2.655, 11.86], [-15.134, 5.334, 11.871], [-7.559, 5.344, 11.864], [-3.789, 0.009, 11.87], [-11.364, 0.001, 11.865], [-5.678, 5.33, 11.95], [-13.259, 5.357, 11.952], [-3.708, 3.954, 13.149], [-11.345, 3.918, 13.098], [-0.086, 1.389, 13.151], [-7.579, 1.43, 13.091], [-3.748, 1.268, 13.332], [-11.29, 1.201, 13.351], [-0.048, 4.074, 13.333], [-7.632, 4.146, 13.35], [-5.682, 2.772, 14.42], [-13.24, 2.571, 14.426], [-5.672, 5.408, 14.483], [-13.265, 5.281, 14.485], [-1.906, 5.342, 14.519], [-9.465, 5.347, 14.555], [-3.78, 2.716, 14.599], [-11.35, 2.688, 14.465], [-0.018, 2.627, 14.603], [-7.569, 2.658, 14.461], [-1.899, 2.671, 14.562], [-9.46, 2.672, 14.444], [-7.575, 1.376, 15.808], [-15.049, 1.037, 15.858], [-3.884, 4.297, 15.858], [-11.336, 3.959, 15.827], [-5.269, 3.256, 17.304], [-3.97, 0.819, 17.396], [-2.545, 3.836, 17.51], [-8.073, 2.844, 17.403], [-6.771, 0.321, 17.476], [-10.871, 2.464, 17.413], [-9.468, -0.022, 17.641], [-13.675, 2.07, 17.309], [-12.183, 4.997, 17.485], [-16.394, 1.49, 17.511], [-14.971, 4.507, 17.396], [-4.658, 4.794, 19.778], [-3.281, 2.386, 19.805], [-1.902, -0.01, 19.839], [-7.398, 4.307, 19.838], [-6.002, 1.885, 19.779], [-10.188, 3.882, 19.805], [-8.754, 1.435, 19.804], [-12.941, 3.435, 19.783], [-11.544, 1.012, 19.841], [-15.663, 2.937, 19.806], [-14.286, 0.527, 19.78], [-5.347, 3.389, 22.163], [-3.966, 0.96, 22.163], [-2.598, 3.875, 22.163], [-8.097, 2.904, 22.163], [-6.715, 0.475, 22.163], [-10.846, 2.418, 22.163], [-9.464, -0.011, 22.163], [-13.595, 1.932, 22.163], [-12.227, 4.847, 22.163], [-16.344, 1.446, 22.163], [-14.976, 4.361, 22.163], [-4.663, 4.846, 24.494], [-3.282, 2.418, 24.494], [-1.901, -0.011, 24.494], [-7.413, 4.361, 24.494], [-6.031, 1.932, 24.494], [-10.162, 3.875, 24.494], [-8.78, 1.446, 24.494], [-12.911, 3.389, 24.494], [-11.53, 0.96, 24.494], [-15.66, 2.903, 24.494], [-14.279, 0.475, 24.494]]}, "notes_on_the_results": {"warnings": ["The ceramic's highest atom, from which the height is taken, is one O that stands 0.28 Å higher than the top of the bare face. It needn't have risen alone."]}, "run_times": ["search of a film's placings with PET-MAD (124 atoms): 145 s on 16 vCPUs (AMD EPYC).", "r²SCAN+rVV10 relaxation of a slab, 5 runs (44 to 124 atoms): 42 to 834 s each on 16 vCPUs (AMD EPYC, Intel Xeon).", "r²SCAN+rVV10 levels of a slab (124 atoms): 87 s on 16 vCPUs (AMD EPYC)."]}